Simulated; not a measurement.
{"formula": "AgIr2S4", "space_group": "Fd-3m", "property": "relaxed structure and formation energy", "method": {"name": "r²SCAN", "program": "our DFT code", "known_error": "On compounds other than oxides and halides in our tests, it missed measured formation enthalpies by 0.06 eV per atom and volumes by 1.6% on average. Its competing phases and elements may have used any of our builds. Put on one zero, their energies agreed within 0.13 meV per atom in nine of ten, but about one magnetic run in fifty ended in another state."}, "notes": ["A learned potential took the relaxation's first steps, and DFT finished it. No distortion of lower symmetry was looked for, except any that an order of spins or orbitals brings, so the crystal may be unstable against one.", "The values with spin–orbit coupling rest on a further run, with no atom moved. All the others leave it out. In our tests on six compounds, our DFT code and VASP differed by 0.01 eV per atom on average in the coupling's effect on the formation energy.", "The hull is built from a list of measured and predicted phases of these elements, in the same method. Most of those were relaxed by a learned potential and then loosely by DFT, which in a few left the potential's cell as it was.", "In our tests the cohesive energies of 22 transition metals missed by 0.4 eV per atom on average, and a compound carries its elements' errors in proportion.", "The states at the Fermi level are averaged over about 0.1 eV.", "The formation energy is relative to fcc Ag, fcc Ir and orthorhombic S₈.", "Our list of phases has no other structure of this formula, so none was compared."], "values": {"formation_energy_eV_per_atom": -0.429, "energy_above_hull_meV_per_atom": 20, "cohesive_energy_eV_per_atom": 4.56, "band_gap_eV": 0.0, "states_at_fermi_level_per_eV_per_atom": 0.75, "unenhanced_sommerfeld_coefficient_mJ_per_K2_per_mol_of_atoms": 1.77, "density_g_per_cm3": 7.94, "volume_Å3_per_atom": 18.55, "magnetic_order": "none", "formation_energy_with_spin_orbit_eV_per_atom": -0.442, "band_gap_with_spin_orbit_eV": 0.0, "states_at_fermi_level_with_spin_orbit_per_eV_per_atom": 0.64, "dimensions_of_bonding": 3, "is_polar": false, "nearest_neighbours_Å": {"Ir–S": 2.38, "Ag–S": 2.48}, "neighbours": {"Ag": "4 S at 2.48 Å [AgS₄ tetrahedron]", "Ir": "6 S at 2.38 Å [IrS₆ octahedron, angles 82 to 98°]", "S": "3 Ir at 2.38 Å and 1 Ag at 2.48 Å"}, "shortest_distances_of_other_pairs_Å": {"Ir–Ir": 3.58}, "lowest_mixture_of_other_formulas": [{"formula": "AgIr4S8", "space_group": "C2/m", "share_of_atoms": 0.619, "formation_energy_eV_per_atom": -0.483, "structure_is_by_analogy": true}, {"formula": "AgIrS2", "space_group": "P2_1/m", "share_of_atoms": 0.381, "formation_energy_eV_per_atom": -0.395, "structure_is_from": "Alexandria"}], "energy_above_that_mixture_meV_per_atom": 20}, "structure": {"origin_choice": 2, "cell": {"a": 10.127}, "sites": [["Ag", "8a", 0.125, 0.125, 0.125], ["Ir", "16d", 0.5, 0.5, 0.5], ["S", "32e", 0.2664, 0.2664, 0.2664]], "relaxed_in": "r²SCAN", "before_relaxation": {"source": "a calculated one, made by putting other elements into a structure from the Materials Project or the Crystallography Open Database and relaxing it with the learned potential PET-OMat", "space_group": "Fd-3m", "origin_choice": 2, "cell": {"a": 10.192}, "sites": [["Ag", "8a", 0.125, 0.125, 0.125], ["Ir", "16d", 0.5, 0.5, 0.5], ["S", "32e", 0.2668, 0.2668, 0.2668]]}}, "notes_on_the_results": {"notes": ["Through its 4 S, Ag shares corners with 12 Ir. Through its 6 S, Ir shares edges with 6 Ir, and corners with 6 Ag.", "The relaxed crystal is itself among the listed phases, one built by analogy with a form of CuIr₂S₄.", "No lower state came from starting with parallel or opposed spins. The first, coarse run had moments, which died in the relaxation."]}, "run_times": {"relaxation_and_ground_state": ["The learned potential PET-MAD, first guess at the structure, which DFT may not use (14 atoms): 12 s on 4 vCPUs (Intel Xeon).", "Our DFT code, r²SCAN single point, 8 runs (14 atoms): from 7 s (5×5×5 k-mesh, light settings) to 19 s (5×5×5 k-mesh, spin-polarised, light settings) on 4 vCPUs (AMD EPYC), summing to 92 s.", "Our DFT code, r²SCAN single point, 2 runs (28 atoms, 64 k-points, spin-polarised, light settings): 19 to 21 s each on 16 vCPUs (AMD EPYC).", "Our DFT code, r²SCAN relaxation, 2 runs (14 atoms, 6×6×6 k-mesh, spin-polarised, 5 steps): 10 to 11 s each on 16 vCPUs (AMD EPYC).", "Our DFT code, r²SCAN single point with band energies (14 atoms, 6×6×6 k-mesh, bands at 47 k-points): 19 s on 4 vCPUs (AMD EPYC).", "Our DFT code, r²SCAN single point with density of states (14 atoms, 4×4×4 k-mesh, 8×8×8 k-mesh for the density of states): 12 s on 4 vCPUs (AMD EPYC).", "Our DFT code, r²SCAN+SOC single point with density of states (14 atoms, 4×4×4 k-mesh, 8×8×8 k-mesh for the density of states): 12 s on 16 vCPUs (AMD EPYC).", "Together these used 28 vCPU-minutes."]}}